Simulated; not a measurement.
{"material": "I4/m Ta₄N₅(001) on I4₁md NbAs(001)", "family": "joints between two conductors", "design": {"substrate": "NbAs", "film": "Ta4N5", "fit": 1}, "method": "One abrupt interface between two stoichiometric slabs in vacuum, at 0 K, with the film strained to the substrate. Indices are on the axes of each space group's standard setting. Each crystal was relaxed beforehand in r²SCAN+rVV10 in VASP. The learned potential PET-MAD ranked its faces and endings, and with D3 chose the arrangement, and but for magnetic metals and some other magnets set the film's thinning and inner displacements and each slab's far face, which DFT holds as they are. On earlier builds of our DFT code (PAW, 480 eV, dipole correction), r²SCAN+rVV10 first relaxed up to 6 Å on each side of the interface, and the same atoms of each slab alone, for up to three pairs of endings. The reported pair is the one that then had the highest work of separation less the cost of its two cuts, which is the potential's less what the bare slabs gain in DFT. The (001) of NbAs is cut with its metal outermost. Wherever its bare slab's outer plane isn't yet wholly of As, the method starts that slab again with its outer bilayer slid and turned over, so that each Nb lies over an atom of As in the next bilayer, and each As over one of Nb. The film is then joined to the substrate again. PET-MAD, with D3, tries 48 placings of the two relaxed slabs as rigid bodies, and r²SCAN+rVV10 relaxes the best. That cell ends 0.36 J/m² above the first, so the first is reported. In the reported joined cell, NbAs's outer plane is still wholly of Nb. The other bare slab is the search's own, and may not be its lowest.", "check_against_measurements": {"summary": "The works were compared with published values for 30 pairs. The 6 pairs of solid elements, whose values rest on estimated surface energies, were 0.27 J/m² off (root mean square), but the 24 of a metal on a carbide, nitride or boride, mostly measured as liquid drops and then raised by 28% (the median by which the solid metals' calculated surface energies exceed their liquids' measured surface tensions), were 1.3 J/m² too high on average, and their differences hardly beat predicting none (1.15 against 1.26 J/m²). The work functions of 41 faces, nearly all of elements, were 0.31 eV off, and 0.11 eV too low on average. Works between other compounds, and the distance, are unchecked. About a fifth of the library was added after this comparison: most of its magnets, ordered alloys and semimetals, every crystal of over 24 atoms, and those with Pr, Nd or a noble gas.", "properties": {"work of separation": {"bar": "missed, with an error in a change of 1.18 J/m², against a bar of 0.45 and 1.44 for predicting no change", "least_change_taken_as_resolved": "1.45 J/m²"}, "contact potential": {"bar": "missed, with an error in a change of 0.41 eV, against a bar of 0.30 and 0.82 for predicting no change", "least_change_taken_as_resolved": "0.45 eV"}}}, "warnings": ["Nothing tests how far the two crystals would react in time, or whether this interface could be grown. Other faces, endings or oxygen contents can give very different values."], "caution": "Some of these results are doubtful; see the notes after them.", "substrate": {"formula": "NbAs", "space_group": "I4_1md", "lattice_lengths_A": [3.454, 3.454, 11.718], "face": "(001)", "cells_in_the_ending": 1, "outer_planes_before_relaxing": "Nb, As at 1.0 Å, Nb at 2.9 Å", "on_the_relaxed_bare_face": "each element's outermost atom lies at a depth of 0.0 Å for As and 1.0 Å for Nb", "bare_work_function_eV": 4.43}, "film": {"formula": "Ta4N5", "space_group": "I4/m", "lattice_lengths_A": [6.849, 6.849, 4.263], "face": "(001)", "cells_in_the_ending": 1, "outer_planes_before_relaxing": "Ta₄N₅, Ta₄N₅ at 2.1 Å", "on_the_relaxed_bare_face": "each element's outermost atom lies at a depth of 0.0 Å for N and 0.4 Å for Ta", "note": "The lattice lengths are the unstrained crystal's, and the bare levels the strained film's.", "bare_work_function_eV": 2.83}, "fit": "1 cell of Ta₄N₅(001) on 4 of NbAs(001), with [010] along [010], in 47.7 Å² and 86 atoms; the film is strained by +0.9% and +0.9% in the plane and −0.3% along its normal", "values": {"work_of_separation_J_per_m2": 1.51, "shortest_distance_across_A": 2.3, "contact_potential_eV": -1.59}, "standard_errors": {}, "definitions": {"work_of_separation_J_per_m2": "The energy to part the interface into two relaxed slabs, with the film still strained.", "shortest_distance_across_A": "The shortest distance between an atom of the substrate and one of the film.", "contact_potential_eV": "The film's work function less the substrate's, on the bare faces that join."}, "search": ["the learned potential PET-MAD, with D3's dispersion, relaxed 32 placings, and has a work of separation of 3.25 J/m² for this one, against its own bare slabs", "NbAs ends, before relaxing and in one cell of its face, in Nb, As at 1.0 Å, Nb at 2.9 Å", "Ta₄N₅ ends, before relaxing and in one cell of its face, in Ta₄N₅, Ta₄N₅ at 2.1 Å"], "other_endings": [], "bonding": "shortest distance across 2.30 Å (N–Nb, the film's atom first); contacts within 1.17 times their covalent radii and 0.7 Å of both atoms' shortest: N–Nb 14.7 per nm² at 2.30–2.70 Å, Ta–Nb 12.6 per nm² at 2.71–2.97 Å, Ta–As 8.4 per nm² at 3.12–3.21 Å", "structure": {"cell_A": [[6.907, 0.0, 0.0], [0.0, 6.907, 0.0], [0.0, 0.0, 35.84]], "symbols": "As Nb As Nb As Nb As Nb As Nb As Nb As Nb As Nb As Nb As Nb As Nb As Nb As Nb As Nb As Nb As Nb Ta Ta Ta Ta N N N N N Ta Ta Ta Ta N N N N N Ta Ta Ta Ta N N N N N Ta Ta Ta Ta N N N N N Ta Ta Ta Ta N N N N N Ta Ta Ta Ta N N N N N", "substrate_atoms": 32, "positions_from_the_learned_potential_A": [[1.72, 1.72, 6.67], [0.0, 6.9, 7.59], [0.0, 1.72, 9.59], [1.73, 6.9, 10.56], [0.0, 6.91, 12.51], [1.72, 1.73, 13.5], [1.69, 3.48, 15.45], [3.47, 1.66, 16.22], [1.72, 5.17, 6.67], [0.0, 3.45, 7.59], [0.0, 5.17, 9.59], [1.73, 3.45, 10.56], [0.01, 3.45, 12.51], [1.72, 5.18, 13.48], [1.65, 6.87, 15.44], [3.47, 5.1, 16.29], [5.18, 1.72, 6.67], [3.45, 6.9, 7.59], [3.45, 1.72, 9.59], [5.18, 6.9, 10.56], [3.45, 6.9, 12.52], [5.19, 1.73, 13.47], [5.22, 3.47, 15.4], [6.86, 1.78, 16.3], [5.18, 5.17, 6.67], [3.45, 3.45, 7.59], [3.45, 5.17, 9.59], [5.18, 3.45, 10.56], [3.45, 3.45, 12.52], [5.19, 5.17, 13.46], [5.18, 6.88, 15.37], [6.77, 5.34, 16.59], [1.08, 0.0, 28.86], [6.4, 2.8, 28.86], [5.15, 5.65, 28.86], [2.34, 4.07, 28.86], [0.29, 4.86, 29.17], [1.55, 2.09, 29.1], [5.93, 0.72, 29.1], [3.06, 6.12, 29.1], [4.43, 3.59, 29.1], [4.42, 3.34, 26.9], [3.06, 6.37, 26.91], [1.8, 2.09, 26.9], [5.68, 0.72, 26.9], [3.74, 1.4, 26.84], [5.11, 5.5, 26.89], [2.36, 4.22, 26.89], [6.55, 2.78, 26.89], [0.93, 0.03, 26.89], [1.02, 6.81, 24.77], [6.45, 2.91, 24.77], [5.25, 5.6, 24.76], [2.23, 4.12, 24.77], [0.29, 4.86, 24.75], [1.58, 2.05, 24.76], [5.9, 0.77, 24.76], [3.09, 6.15, 24.77], [4.38, 3.58, 24.76], [4.45, 3.34, 22.64], [3.03, 6.37, 22.65], [1.8, 2.13, 22.65], [5.68, 0.69, 22.65], [3.74, 1.4, 22.66], [5.05, 5.5, 22.64], [2.44, 4.22, 22.65], [6.54, 2.71, 22.63], [0.93, 0.1, 22.68], [0.96, 6.79, 20.58], [6.5, 2.91, 20.49], [5.25, 5.55, 20.52], [2.25, 4.17, 20.52], [0.28, 4.84, 20.57], [1.61, 2.05, 20.56], [5.86, 0.77, 20.54], [3.1, 6.19, 20.55], [4.41, 3.54, 20.48], [4.55, 3.36, 18.35], [2.83, 6.43, 18.52], [1.75, 2.27, 18.51], [5.68, 0.6, 18.48], [3.71, 1.43, 18.46], [5.08, 5.49, 18.23], [2.5, 4.26, 18.4], [6.58, 2.71, 18.35], [0.88, 0.04, 18.43]], "relaxed_positions_A": [[1.72, 1.72, 6.67], [0.0, 6.9, 7.59], [0.0, 1.72, 9.59], [1.73, 6.9, 10.56], [0.01, 6.89, 12.52], [1.71, 1.71, 13.54], [1.69, 3.48, 15.51], [3.47, 1.71, 16.31], [1.72, 5.17, 6.67], [0.0, 3.45, 7.59], [0.0, 5.17, 9.59], [1.73, 3.45, 10.56], [0.01, 3.45, 12.52], [1.73, 5.17, 13.5], [1.7, 6.83, 15.5], [3.52, 5.14, 16.38], [5.18, 1.72, 6.67], [3.45, 6.9, 7.59], [3.45, 1.72, 9.59], [5.18, 6.9, 10.56], [3.45, 6.91, 12.53], [5.2, 1.73, 13.5], [5.23, 3.46, 15.46], [6.9, 1.69, 16.39], [5.18, 5.17, 6.67], [3.45, 3.45, 7.59], [3.45, 5.17, 9.59], [5.18, 3.45, 10.56], [3.45, 3.44, 12.53], [5.18, 5.17, 13.48], [5.17, 6.9, 15.41], [6.71, 5.3, 16.72], [0.91, 0.22, 28.91], [6.23, 3.02, 28.92], [4.97, 5.87, 28.91], [2.17, 4.29, 28.91], [0.12, 5.08, 29.23], [1.38, 2.31, 29.15], [5.76, 0.94, 29.15], [2.89, 6.34, 29.15], [4.26, 3.81, 29.15], [4.25, 3.56, 26.96], [2.89, 6.59, 26.96], [1.63, 2.31, 26.95], [5.51, 0.94, 26.95], [3.57, 1.62, 26.9], [4.94, 5.72, 26.94], [2.19, 4.43, 26.95], [6.38, 3.0, 26.95], [0.76, 0.25, 26.95], [0.85, 7.02, 24.82], [6.28, 3.13, 24.82], [5.08, 5.82, 24.82], [2.06, 4.34, 24.82], [0.12, 5.08, 24.8], [1.41, 2.27, 24.81], [5.73, 0.99, 24.82], [2.92, 6.37, 24.82], [4.21, 3.79, 24.82], [4.31, 3.58, 22.63], [2.85, 6.58, 22.63], [1.61, 2.37, 22.63], [5.51, 0.9, 22.64], [3.56, 1.63, 22.68], [4.88, 5.73, 22.72], [2.27, 4.44, 22.72], [6.38, 2.94, 22.72], [0.77, 0.32, 22.72], [0.79, 7.04, 20.58], [6.33, 3.13, 20.59], [5.06, 5.77, 20.58], [2.08, 4.4, 20.59], [0.11, 5.08, 20.6], [1.44, 2.28, 20.55], [5.67, 0.99, 20.57], [2.92, 6.42, 20.55], [4.21, 3.75, 20.55], [4.37, 3.53, 18.46], [2.7, 6.65, 18.48], [1.63, 2.51, 18.47], [5.43, 0.83, 18.5], [3.52, 1.65, 18.61], [4.95, 5.68, 18.31], [2.31, 4.49, 18.43], [6.39, 2.91, 18.41], [0.7, 0.32, 18.39]], "largest_force_eV_per_A": 0.072}, "notes_on_the_results": {"warnings": ["Alone, the slab of NbAs has rearranged, moving an atom of Nb by 2.1 Å. Its bare levels are that slab's, and the work is measured against it.", "The new slab is one more start, and not a search of the face's reconstructions, and the second joined cell is one more placing. A lower joined cell would have a higher work, and could have another line-up and dipole. The comparison with measurements had each search's own bare slabs and joined cell, so it doesn't test a work that is found this way."]}, "run_times": ["structure search with the learned potential PET-MAD and D3 (86 atoms): 141 s on 16 vCPUs (Intel Xeon).", "r²SCAN+rVV10 relaxation of a slab in our DFT code, 3 runs (32 to 86 atoms): 72 to 353 s each on 16 vCPUs (Intel Xeon).", "r²SCAN+rVV10 single point of a slab in our DFT code, 3 runs (32 to 86 atoms): 40 to 212 s each on 16 vCPUs (Intel Xeon).", "r²SCAN+rVV10 single point of a slab in our DFT code, 2 runs (86 atoms): 169 to 228 s each on 16 vCPUs (AMD EPYC).", "r²SCAN+rVV10 single point of a slab in our DFT code, 3 runs (32 to 54 atoms): 78 to 213 s each on 8 vCPUs (AMD EPYC, Intel Xeon).", "r²SCAN+rVV10 relaxation of a slab in our DFT code, 2 runs (32 to 86 atoms): 72 to 674 s each on 8 vCPUs (Intel Xeon).", "search of a film's placings with the learned potential PET-MAD and D3 (86 atoms): 62 s on 16 vCPUs (Intel Xeon)."]}